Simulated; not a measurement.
{"formula": "LaYSi3", "space_group": "Cmcm", "property": "Bader charges", "method": {"name": "r²SCAN, with Bader's analysis of the density", "program": "our DFT code", "known_error": "In our tests on over 100 crystals, our DFT code's and VASP's mean charges of an element differed by 0.01 e in the median, and by about 0.3 e at most, in perchlorates, where our DFT code's match a calculation with all the electrons."}, "notes": ["Sites are numbered by element in the order of the structure's list, and are given only where an element's atoms differ by 0.05 e or more.", "A Bader charge is not an oxidation state: in a salt it's usually smaller, and in an alloy it also counts how the atoms share the space.", "Our own script averages the atoms' charges, and gives any maximum of the density on a bond between two like atoms of a non-metal or metalloid to those atoms.", "Electrons between the atoms, as in an electride, count as an atom's unless the density has a maximum there."], "structure": {"cell": {"a": 4.403, "b": 24.722, "c": 3.967}, "sites": [["La", "4c", 0, 0.0711, 0.25], ["Y", "4c", 0, 0.7974, 0.25], ["Si", "4c", 0, 0.3787, 0.25], ["Si", "4c", 0, 0.4746, 0.25], ["Si", "4c", 0, 0.6789, 0.25]], "relaxed_in": "r²SCAN", "starting_structure": "a calculated one from the Alexandria database"}, "values": {"mean_charges_e": {"La": 1.36, "Y": 1.53, "Si": -0.97}, "charges_of_unlike_sites_e": {"Si1": -0.87, "Si2": -0.75, "Si3": -1.27}, "mean_basin_volumes_Å3": {"La": 22.1, "Y": 17.0, "Si": 22.9}}, "ground_state": {"method": "r²SCAN", "program": "our DFT code", "energy_above_hull_meV_per_atom": 15, "magnetic_order": "none"}, "run_times": {"this_property": ["Our DFT code, r²SCAN single point with Bader charges (10 atoms, 384 k-points): 42 s on 4 vCPUs (AMD EPYC)."]}}